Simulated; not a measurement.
{"formula": "Na2Ti2Bi2O", "space_group": "I4/mmm", "property": "electric field gradients and quadrupole couplings", "method": {"name": "r²SCAN", "program": "dft", "known_error": "In our tests on 74 crystals, none a known magnet or with a U, 83 quadrupole couplings lay typically 10% from the measured ones, but small ones can be far off, and in four salts with nearly degenerate d orbitals Fe's Mössbauer splittings were mostly 1.6 to 3 times too large."}, "notes": ["The gradients are for atoms at rest. Vzz is the tensor's principal value of largest size. A coupling is the size of eQVzz/h, for the isotope's tabulated quadrupole moment Q (Stone, IAEA, INDC(NDS)-0833, 2021, and for Bi arXiv:2503.19488). The gradients are calculated with harder PAW data than usual, which can change the gradients at elements other than Bi by about a tenth.", "Spin–orbit coupling is left out, which can move the gradients at and beside Bi. In our tests it moved some heavy elements' by next to nothing, and Bi's in Bi₂Se₃ by over half.", "The remaining notes are on the crystal's structure and ground state.", "r²SCAN can give a metal moments that are too large, or that the real one lacks, and can choose the wrong order."], "caution": "Some of these results are doubtful; see the notes after them.", "values": {"sites": {"Na": {"Vzz_1e21_V_per_m2": 0.22, "asymmetry": 0.2, "isotope": "23Na", "quadrupole_coupling_size_MHz": 0.543, "highest_NQR_line_MHz": 0.273}, "Ti": {"Vzz_1e21_V_per_m2": 4.58, "asymmetry": 0.29, "isotope": "49Ti", "quadrupole_coupling_size_MHz": 27.3, "highest_NQR_line_MHz": 5.81}, "Bi": {"Vzz_1e21_V_per_m2": -11.6, "asymmetry": 0.02, "Vzz_axis": "along c", "isotope": "209Bi", "quadrupole_coupling_size_MHz": 118, "highest_NQR_line_MHz": 19.7}, "O": {"Vzz_1e21_V_per_m2": -2.15, "asymmetry": 0.09, "isotope": "17O", "quadrupole_coupling_size_MHz": 1.33, "highest_NQR_line_MHz": 0.398}}}, "structure": {"cell": {"a": 4.196, "c": 16.968}, "sites": [["Na", "4e", 0, 0, 0.1807], ["Ti", "4c", 0, 0.5, 0], ["Bi", "4e", 0, 0, 0.3769], ["O", "2a", 0, 0, 0]], "relaxed_in": "r²SCAN", "starting_structure": "a calculated one, made by putting other elements into a structure from the Materials Project or the Crystallography Open Database and relaxing it with the learned potential PET-OMat"}, "ground_state": {"method": "r²SCAN", "program": "dft", "energy_above_hull_meV_per_atom": 0, "magnetic_order": "antiferromagnetic"}, "notes_on_the_results": {"notes": ["Among the atoms of Bi, Vzz lies along 2 different directions.", "By Löwdin's projections, Bi's p orbital along the axis of Vzz holds 1.44 electrons, and the two across it 1.37 each on average. These counts move charge from anions to cations, so they compare only between sites with like neighbours, and to about 0.03 electron. In our tests an imbalance of under 0.2 electron followed the gradient poorly.", "At Na, Ti and O, a coarser mesh of k-points may change the gradient by up to a quarter, or by 0.04 × 10²¹ V/m² where it is small.", "The gradients are those of the magnetic state, whose order, uneven filling of the orbitals or slight distortion can give a site a gradient or an asymmetry that the structure's symmetry forbids. Where it makes a site's atoms differ, the largest is given. Vzz runs from −11.6 to −8.3 at Bi and from +0.17 to +0.22 at Na. An NQR line leaves out the hyperfine field of that order, which would split it.", "The remaining notes are on the crystal's structure and ground state.", "In its magnetic order, a distortion shifts atoms by up to 0.03 Å, which is averaged out in the structure that is given."]}, "run_times": {"this_property": ["r²SCAN single point with electric field gradients, 2 runs (28 atoms, spin-polarised, 800 eV cutoff): 2.4 min (100 k-points) and 6.0 min (180 k-points) on 16 vCPUs (AMD EPYC).", "r²SCAN single point (28 atoms, 144 k-points, spin-polarised): 1.8 min on 16 vCPUs (AMD EPYC).", "Together these used 2.7 vCPU-hours."]}}